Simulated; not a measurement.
{"step": "SiH2(CH3)2* → SiH2CH3* + CH3*", "face": "Co(0001)", "about": "Part of a network of reactions for the thermal atomic layer deposition of Co on itself. The slab was cut from the crystal at rev-vdW-DF2's lattice (a = 2.478, c = 4.003 Å), and is 6.0 Å thick, with its lowest 50% of atoms held. It's a magnet in rev-vdW-DF2, with up to 1.7 μB on an atom, and the learned potentials that proposed its structures take no spin. In rev-vdW-DF2's tests of this slab with Cl, CO and an adatom, a finer k-mesh than the energies' moved an energy of adsorption by up to 0.02 eV (1.2%), a wider cell (where the site was the same) by 0.01 eV (0.7%), and more held layers by 0.02 eV (0.9%), where the percentages are of those energies' mean size. r²SCAN+rVV10 makes the clean slab a stronger magnet than rev-vdW-DF2 does (1.80 μB an atom against 1.67), and can stand apart on it: counted from CH₄ and H₂, it puts a C atom 0.67 eV higher, against at most 0.13 on the pure metals without spin.", "method": "Plane-wave PAW DFT in our DFT code. rev-vdW-DF2 made the structures and vibrations, from starts that learned potentials proposed, and r²SCAN+rVV10, optB88-vdW and RPBE are single points on those structures. optB88-vdW is close kin to rev-vdW-DF2, so their agreement shows little, and RPBE has no dispersion, so it binds large fragments too weakly. A star marks what is adsorbed. Each fragment is alone in its cell on a clean face, where a film that grows is crowded and rough. Energies are electronic, with no zero-point energy unless they say so. The slab is Co64, with its lowest 32 atoms held, in a cell of 0.85 nm² by 25 Å, with a dipole correction. Its k-mesh is 2×2 shifted for structures and 3×3 shifted for energies, which are extrapolated from a Gaussian smearing of 0.2 eV. Each energy had a search for lower electronic states. rev-vdW-DF2's also tested for a magnet, and the other methods have spin only where it found one. Wavenumbers are with the slab held still, so by the reduced mass the stretch of a bond to one of its atoms is too low, by up to about half where that atom is much the lighter. Reactants and products are each at their lowest found, and apart, from runs that aren't among those timed here. For a metal complex that any cycle doses, a whole silane, H2, O2, O3 and N2O, that is only among the forms in which it lands from the gas. Free molecules and solids were relaxed in rev-vdW-DF2 too, in cells and meshes of their own, and each method has one cutoff for them and the slab. Atoms count as bonded within 1.22 times the sum of their covalent radii plus 0.1 Å, and hollows of different stacking aren't told apart.", "search": "The learned potential PET-MAD began 18 scans and 40 guesses with the bonds half made, and refined the lowest. Another learned potential climbed from 32 copies of the lowest tops. DFT tried 3 of the lowest paths, and a lower one may exist. Moves between sites and conformers are taken to be faster than the step. One calculator jumped between all these structures, which is the likely cause of any warning on its trajectory's energy.", "known_errors": ["Against 15 barriers of small molecules on Ru, Rh, Ir and NiAl, derived from measurements (three are those of functionals that match molecular beams, one of them RPBE), the mean absolute error was 0.41 eV (46% of the mean size) in rev-vdW-DF2, 0.50 (55%) in r²SCAN+rVV10, 0.35 (39%) in optB88-vdW and 0.16 (18%) in RPBE. On average rev-vdW-DF2 put the 7 from the gas 0.56 eV (77%) too low, the 5 splittings on the surface 0.29 eV (31%) too low and the 3 recombinations 0.28 eV (22%) too high. In rev-vdW-DF2, 29 differences between them of over 0.2 eV (0.87 on average) were 58% off, and 86% had the right sign. So rev-vdW-DF2 missed our pass mark (0.2 eV and 25%, with differences under 50% off and 85% right in sign). RPBE met it. Trends between faces are barely tested. No measured case had a halogen, a precursor or a large ligand, or was on Mo or a silicide.", "A random 162 steps were searched again on PET-MAD alone, about three times as hard and from another seed. In rev-vdW-DF2 its top was over 0.1 eV lower (about 14% of a typical barrier) in 24, and that much higher in 11. Only 10 of the lower ones were converged saddles that lead to the products, and those were at most 0.5 eV lower.", "As a test of the program alone, VASP made r²SCAN+rVV10 single points on the same structures for 1099 steps of smaller fragments without spin. Its barriers differed from our DFT code's by a mean 0.004 eV (0.6% of their mean size), and by at most 0.03."], "outcome": "On the lowest proposed path DFT couldn't converge this step's saddle, so the barrier is only an estimate, which may be too high or too low. The top is no stationary point: DFT relaxed it with its reacting coordinates held where PET-MAD's path was highest, and with springs on any other bond within the adsorbate that was about to part. Its distances from the slab were held too, as a first relaxation slid away from that point or was otherwise unsound. ", "reaction_energy_eV": {"rev-vdW-DF2": -1.55, "r²SCAN+rVV10": -1.52, "optB88-vdW": -1.19, "RPBE": -0.71, "range": "0.84 eV, 68% of their mean size (0.36 eV without RPBE)", "signs": "agree"}, "in_rev-vdW-DF2": {"apart": {"SiH2(CH3)2*": "no bond to the slab", "CH3*": "C to 3 Co", "SiH2CH3*": "Si to 3 Co; H to 1 Co (×2)"}, "at_the_top": {"bonds_to_the_slab_Å": "none, and the nearest contact is 2.21 Å", "own_bonds_Å": {"C1–Si5": 1.88, "Si5–H6": 1.5, "Si5–H7": 1.5, "Si5–C8": 1.87}, "bader_charge_e": -0.03, "bader_charges_e": {"C1": -0.71, "Si5": 2.71, "C8": -0.72}, "work_function_eV": {"clean": 5.21, "with_it": 4.92}, "moment_of_the_cell_μB": {"clean": 106.89, "with_it": 106.85}, "largest_move_of_a_slab_atom_Å": 0.02, "wavenumbers_cm-1": "27i 21 42 47 67 81 150 157 193 449 582 613 640 720 813 853 866 881 929 1200 1207 1354 1360 1384 1392 2134 2137 2808 2815 2964 2965 3011 3012", "structure_Å": "C1 0.00 0.00 3.15; H2 -0.14 -0.53 2.19; H3 0.52 0.95 2.95; H4 0.65 -0.63 3.78; Si5 -1.68 0.26 3.97; H6 -1.45 0.66 5.39; H7 -2.43 -1.03 3.96; C8 -2.72 1.57 3.14; H9 -2.16 2.50 2.94; H10 -3.60 1.83 3.75; H11 -3.10 1.18 2.17"}}, "notes": ["SiH2(CH3)2* is taken as it lands from the gas, with no full bond from its Si to the slab. A form with one may be much lower, and may be the one in which it lands on another face.", "Past the top further bonds part, to give SiCH3* + CH3* + 2 H*, so the path doesn't end at the equation's products, and any backward rate follows only from detailed balance.", "In RPBE the reactant lies above the free molecule at this structure, so that method's rates here mean little."], "doubts": ["Some of these results are doubtful; see the notes after them."], "notes_on_the_results": {"doubts": ["On PET-MAD the molecule broke as it landed in 88 of 112 tries, so it probably also has a faster way to split than this one."]}, "run_times": ["a search for a fragment's poses with the learned potential PET-MAD (75 atoms): 1,079 s on 16 vCPUs (AMD EPYC).", "a search for a step's saddles with the learned potential PET-MAD (75 atoms): 1,966 s on 16 vCPUs (AMD EPYC).", "rev-vdW-DF2 search for a saddle and its ends in our DFT code, with the learned potential PET-MAD choosing the steps (75 atoms): 3,673 s on 16 vCPUs (Intel Xeon).", "rev-vdW-DF2 relaxation of a slab in our DFT code (64 atoms): 82 s on 16 vCPUs (Intel Xeon).", "rev-vdW-DF2 single point on a slab in our DFT code, with a search for lower electronic states, 3 runs (64 to 75 atoms): 125 to 431 s each on 16 vCPUs (AMD EPYC, Intel Xeon).", "r²SCAN+rVV10 single point on a slab in our DFT code, with a search for lower electronic states, 2 runs (64 to 75 atoms): 301 to 409 s each on 16 vCPUs (AMD EPYC).", "optB88-vdW single point on a slab in our DFT code, with a search for lower electronic states, 2 runs (64 to 75 atoms): 136 to 274 s each on 16 vCPUs (AMD EPYC, Intel Xeon).", "RPBE single point on a slab in our DFT code, with a search for lower electronic states, 2 runs (64 to 75 atoms): 103 to 470 s each on 16 vCPUs (AMD EPYC, Intel Xeon).", "searches for saddles and their ends with a learned potential, and not DFT (75 atoms): 34 s on one shared H100.", "rev-vdW-DF2 relaxation of a held top in our DFT code, with the learned potential PET-MAD choosing the steps (75 atoms): 543 s on 16 vCPUs (Intel Xeon).", "rev-vdW-DF2 force constants of an adsorbate by finite differences in our DFT code, 2 runs (75 atoms): 970 to 1,470 s each on 16 vCPUs (Intel Xeon)."]}